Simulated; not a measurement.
{"material": "amorphous SiO₂/largely crystalline HfO₂ with an oxide layer of Nb", "family": "dipole layers between amorphous silica and largely crystalline hafnia", "design": {"dopant": "Nb", "codopant": null, "share": 50}, "added_cations_1e14_per_cm2": {"Nb": 7.26}, "method": "Learned potentials made this structure. NEP89 quenched the two films, and PET-MAD relaxed them, and then, with every mass set to 25 u, melted the middle of the stack at 5000 K, held it at 3200 K for 4.5 ps, cooled it to 1400 K in 9 ps and then to 100 K, and relaxed it. r²SCAN at 500 eV (PAW, Γ point, dipole correction) then relaxed it for up to 12 steps, towards 0.12 eV/Å. Atoms tagged 0 stayed where the potentials put them, and those tagged 2 moved as one body. The undoped stacks' and crystalline oxides' values were calculated beforehand in the DFT code, with the same PAW files. A threshold shift is the vacuum step of a blank, which is the same stack with a layer of HfO₂, less this stack's.", "check_against_measurements": "This method missed its check: for six elements, differences between mean shifts were 0.32 V off, where 0.25 was allowed and predicting no change gives 0.44. That supports a large change's direction, and not its size. The other quantities are unchecked. No measured shift was compared for Nb.", "limits": "There is no silicon channel, gate metal or fixed charge, and the layer was put at the interface by hand. The potentials have no explicit long-range electrostatics. PET-MAD's energies favour large dipoles more than r²SCAN's do, so it probably exaggerates differences between layers. The slab's free faces can set its gap. The melt's height is fixed by an assumed volume for each oxide, which the added thickness mostly repeats.", "note": "This is one small glass. Its step scatters from glass to glass by 0.6 to 1.2 V, depending on the layer, so only the mean of many is a prediction. A state's shares are as the DFT code divides it among the atoms, and another division would give other shares.", "zero_of_the_shifts": "The blank only adds HfO₂ to HfO₂, which should shift nothing, yet its vacuum step lies 0.26 ± 0.05 V from that of the stack with no layer, for an unknown cause. So the zero of these shifts is unsure by about that much, and those from the blank were mostly more negative than the measured ones. This layer's mean shift is negative from the blank and positive from the stack with no layer, so the calculation doesn't show which way it moves a threshold.", "threshold_shift_of_all_cells_V": {"mean": -0.194, "standard_error": 0.054, "cells": 128, "mean_from_the_stack_with_no_layer": 0.071}, "r2SCAN": {"vacuum_step_hafnia_less_silica_eV": -2.041, "slab_gap_eV": 3.366, "highest_filled_state_shares": {"O": 0.96, "Si": 0.0, "Hf": 0.02, "Nb": 0.02}, "lowest_empty_state_shares": {"O": 0.31, "Si": 0.0, "Hf": 0.05, "Nb": 0.64}, "threshold_shift_V": 0.619, "largest_force_left_eV_per_angstrom": 0.063, "dopants": {"Nb": {"effective_coordination_number": 5.01, "oxygen_bond_angstrom": 1.938, "share_of_its_oxygens_on_Si": 0.35, "share_of_its_oxygens_on_Hf": 0.53}}, "Si_O_Si_bridges": 40, "oxygens_on_one_Si": 16, "O_O_bonds": 0}, "structure_from_the_learned_potentials": {"cell_angstrom": [10.5, 10.5, 30.0], "elements": "O O Si O O O O O O Si Si O Si Si Si O O O Si O O O Si O O O Si Si O O Si O O O Si O Si O O Si O O O O O Si O Si O Si Si O O Si Si Si O O O O O Si O O O O Si Si O O O O Hf Hf O Hf O O Hf O Hf O O Hf Hf O Hf O Hf O O O O O O Hf O O O O O Hf O Hf O O Hf Hf O O Hf O O O O O O O O O Hf O O O O Hf O O Hf Hf Hf O O Hf O Hf Hf O O O O O Hf O O O Nb O Nb O O O O O O O O O Nb O Nb O Nb O O Nb O Nb O O O Nb", "tags": "1000010001111101010001000001111010010001110111011001110010010001001010101112121211112221212222111111221111212121222121221211221211112222222211221111111111111111111111111111", "positions_angstrom": [[5.212, 4.418, 10.248], [2.27, 1.735, 8.474], [4.449, 5.534, 6.277], [8.019, 7.15, 5.284], [8.524, 3.012, 6.509], [0.114, 5.003, 10.613], [5.318, 6.712, 5.536], [0.569, 9.319, 8.724], [6.514, 10.289, 7.774], [2.92, 0.778, 9.651], [0.848, 1.638, 15.935], [8.708, 3.059, 16.525], [0.678, 1.312, 11.685], [2.978, 7.387, 11.877], [6.81, 8.898, 8.592], [8.63, 3.246, 19.235], [5.598, 1.404, 5.912], [8.328, 9.049, 9.218], [6.651, 0.181, 6.176], [6.735, 7.722, 7.482], [9.37, 0.597, 7.928], [2.21, 1.225, 15.153], [8.494, 4.187, 7.621], [1.124, 5.967, 8.4], [9.398, 8.479, 6.975], [2.342, 7.92, 7.253], [1.857, 1.486, 6.887], [9.725, 3.684, 10.267], [3.636, 3.544, 12.295], [8.723, 8.677, 17.149], [7.388, 3.577, 12.338], [7.057, 4.287, 8.322], [3.934, 8.04, 18.079], [2.818, 5.676, 6.183], [5.484, 4.293, 8.666], [10.37, 2.284, 10.714], [4.62, 2.615, 6.409], [8.17, 0.663, 5.74], [8.886, 5.684, 7.205], [5.545, 8.824, 11.313], [6.956, 5.088, 12.844], [5.756, 8.586, 9.731], [1.88, 10.378, 6.655], [2.232, 7.638, 13.274], [10.199, 0.179, 12.347], [1.425, 5.701, 9.959], [4.791, 5.529, 7.872], [2.341, 8.21, 18.429], [8.034, 6.241, 15.25], [1.972, 9.331, 7.888], [1.638, 6.504, 6.933], [8.319, 3.828, 11.038], [1.326, 2.233, 12.854], [3.882, 4.649, 11.162], [9.27, 1.555, 6.605], [6.573, 7.714, 5.862], [1.854, 7.08, 10.72], [0.367, 1.914, 6.328], [4.869, 4.063, 5.677], [6.007, 10.343, 11.669], [4.868, 2.918, 8.011], [9.285, 6.987, 6.323], [3.149, 9.836, 8.88], [3.417, 1.683, 17.789], [9.59, 3.572, 8.649], [6.321, 9.27, 5.39], [5.21, 1.25, 11.746], [9.541, 9.507, 8.231], [1.839, 0.579, 10.847], [3.066, 2.214, 6.09], [2.646, 4.648, 10.108], [0.346, 6.641, 5.932], [4.731, 4.276, 20.602], [2.246, 4.854, 16.22], [4.667, 8.191, 20.5], [3.184, 0.732, 23.178], [6.542, 5.903, 21.082], [8.434, 9.823, 22.7], [4.962, 10.054, 20.576], [6.683, 7.418, 24.713], [8.264, 4.854, 20.472], [4.287, 1.149, 13.11], [9.834, 8.246, 20.582], [5.178, 1.346, 16.954], [10.184, 5.979, 23.19], [3.18, 4.605, 24.663], [8.437, 3.314, 24.286], [0.722, 2.998, 19.661], [4.935, 8.566, 24.284], [6.029, 2.29, 15.363], [1.435, 7.095, 22.897], [4.932, 1.85, 22.893], [4.934, 7.097, 22.895], [3.182, 9.855, 24.646], [6.014, 2.794, 18.17], [10.251, 3.496, 17.843], [1.805, 4.75, 18.171], [10.354, 0.25, 21.012], [7.387, 0.817, 16.887], [7.08, 8.787, 19.548], [10.182, 7.417, 24.712], [3.184, 5.978, 23.19], [3.203, 0.486, 20.933], [8.574, 9.757, 20.642], [8.364, 0.44, 19.043], [6.758, 0.56, 21.089], [6.683, 5.982, 23.187], [8.455, 6.659, 17.131], [10.188, 2.165, 24.706], [5.77, 7.453, 14.622], [8.434, 8.569, 24.285], [3.355, 8.949, 15.37], [8.439, 4.574, 22.707], [1.438, 1.849, 22.888], [1.429, 9.821, 22.699], [1.933, 9.738, 19.058], [6.686, 9.861, 24.656], [3.224, 5.596, 21.134], [4.939, 9.822, 22.7], [10.189, 4.607, 24.664], [2.148, 1.54, 19.253], [3.184, 2.162, 24.713], [3.151, 3.15, 20.213], [3.607, 6.389, 15.986], [4.929, 4.571, 22.707], [4.933, 3.314, 24.288], [1.804, 7.349, 19.72], [6.684, 4.608, 24.658], [1.587, 4.835, 20.207], [5.784, 7.002, 19.322], [1.083, 9.011, 20.795], [3.364, 3.659, 15.048], [8.432, 7.098, 22.896], [10.186, 0.73, 23.18], [6.684, 2.168, 24.709], [1.434, 8.565, 24.284], [6.684, 0.732, 23.181], [3.186, 7.415, 24.716], [10.183, 9.859, 24.655], [8.435, 1.849, 22.893], [6.395, 7.576, 17.348], [0.723, 1.46, 17.571], [1.437, 3.314, 24.286], [1.434, 4.57, 22.705], [1.088, 6.072, 15.196], [0.826, 3.314, 15.982], [7.899, 2.014, 15.258], [4.86, 5.324, 18.979], [3.006, 2.383, 13.736], [8.658, 8.203, 13.451], [5.674, 0.426, 18.835], [6.626, 3.262, 20.738], [10.016, 1.056, 15.169], [9.864, 5.401, 17.574], [6.242, 2.488, 11.909], [3.95, 8.651, 11.586], [8.19, 2.934, 13.596], [7.711, 6.042, 18.929], [9.414, 9.882, 13.872], [4.267, 1.326, 10.395], [1.719, 7.843, 15.124], [0.316, 9.015, 14.861], [7.207, 9.613, 17.702], [7.84, 0.204, 14.307], [3.949, 6.082, 11.911], [4.692, 7.923, 16.138], [5.518, 9.797, 16.562], [7.107, 1.985, 19.383], [6.446, 7.763, 12.101], [10.178, 5.416, 20.898], [1.51, 7.947, 17.088], [7.218, 6.831, 13.618]]}, "structure_after_r2SCAN": {"cell_angstrom": [10.5, 10.5, 30.0], "elements": "O O Si O O O O O O Si Si O Si Si Si O O O Si O O O Si O O O Si Si O O Si O O O Si O Si O O Si O O O O O Si O Si O Si Si O O Si Si Si O O O O O Si O O O O Si Si O O O O Hf Hf O Hf O O Hf O Hf O O Hf Hf O Hf O Hf O O O O O O Hf O O O O O Hf O Hf O O Hf Hf O O Hf O O O O O O O O O Hf O O O O Hf O O Hf Hf Hf O O Hf O Hf Hf O O O O O Hf O O O Nb O Nb O O O O O O O O O Nb O Nb O Nb O O Nb O Nb O O O Nb", "tags": "1000010001111101010001000001111010010001110111011001110010010001001010101112121211112221212222111111221111212121222121221211221211112222222211221111111111111111111111111111", "positions_angstrom": [[5.212, 4.388, 10.25], [2.27, 1.735, 8.474], [4.449, 5.534, 6.277], [8.019, 7.15, 5.284], [8.524, 3.012, 6.509], [0.124, 4.943, 10.621], [5.318, 6.712, 5.536], [0.569, 9.319, 8.724], [6.514, 10.289, 7.774], [2.926, 0.772, 9.64], [0.853, 1.422, 15.834], [8.688, 2.804, 16.483], [0.657, 1.249, 11.664], [2.976, 7.313, 11.856], [6.81, 8.898, 8.592], [8.653, 2.972, 19.173], [5.598, 1.404, 5.912], [8.326, 9.052, 9.221], [6.651, 0.181, 6.176], [6.735, 7.722, 7.482], [9.37, 0.597, 7.928], [2.214, 1.031, 15.055], [8.494, 4.187, 7.621], [1.124, 5.967, 8.4], [9.398, 8.479, 6.975], [2.342, 7.92, 7.253], [1.857, 1.486, 6.887], [9.728, 3.632, 10.264], [3.607, 3.443, 12.243], [8.742, 8.42, 17.096], [7.384, 3.454, 12.319], [7.057, 4.287, 8.322], [3.937, 7.741, 18.02], [2.818, 5.676, 6.183], [5.484, 4.293, 8.666], [10.352, 2.211, 10.678], [4.62, 2.615, 6.409], [8.17, 0.663, 5.74], [8.886, 5.684, 7.205], [5.539, 8.747, 11.293], [6.902, 4.942, 12.825], [5.746, 8.551, 9.71], [1.88, 10.378, 6.655], [2.22, 7.568, 13.246], [10.212, 0.059, 12.281], [1.42, 5.653, 9.946], [4.791, 5.529, 7.872], [2.348, 7.907, 18.376], [8.033, 6.074, 15.166], [1.972, 9.331, 7.888], [1.638, 6.504, 6.933], [8.327, 3.754, 11.044], [1.253, 2.17, 12.861], [3.867, 4.58, 11.145], [9.27, 1.555, 6.605], [6.573, 7.714, 5.862], [1.845, 7.026, 10.713], [0.367, 1.914, 6.328], [4.869, 4.063, 5.677], [6.011, 10.257, 11.661], [4.868, 2.918, 8.011], [9.285, 6.987, 6.323], [3.149, 9.836, 8.88], [3.436, 1.337, 17.751], [9.59, 3.572, 8.649], [6.321, 9.27, 5.39], [5.205, 1.159, 11.717], [9.541, 9.507, 8.231], [1.867, 0.571, 10.853], [3.066, 2.214, 6.09], [2.645, 4.604, 10.076], [0.346, 6.641, 5.932], [4.762, 3.973, 20.528], [2.146, 4.694, 16.131], [4.73, 7.895, 20.434], [3.224, 0.418, 23.114], [6.578, 5.608, 21.016], [8.474, 9.509, 22.635], [4.996, 9.754, 20.513], [6.723, 7.104, 24.648], [8.294, 4.567, 20.4], [4.273, 1.043, 13.066], [9.863, 7.963, 20.506], [5.188, 1.067, 16.892], [10.224, 5.665, 23.125], [3.22, 4.291, 24.599], [8.478, 3.0, 24.222], [0.742, 2.733, 19.587], [4.976, 8.252, 24.219], [6.026, 2.029, 15.321], [1.476, 6.781, 22.833], [4.973, 1.536, 22.828], [4.975, 6.783, 22.83], [3.222, 9.541, 24.582], [6.01, 2.504, 18.134], [10.255, 3.22, 17.774], [1.826, 4.499, 18.1], [10.4, -0.041, 20.942], [7.406, 0.56, 16.846], [7.127, 8.505, 19.487], [10.223, 7.103, 24.648], [3.224, 5.664, 23.125], [3.231, 0.175, 20.869], [8.613, 9.48, 20.572], [8.404, 0.178, 18.984], [6.799, 0.269, 21.026], [6.723, 5.668, 23.122], [8.487, 6.398, 17.046], [10.228, 1.851, 24.642], [5.774, 7.293, 14.567], [8.474, 8.255, 24.22], [3.322, 8.762, 15.403], [8.479, 4.26, 22.642], [1.478, 1.535, 22.823], [1.47, 9.507, 22.635], [1.941, 9.433, 18.993], [6.726, 9.547, 24.591], [3.27, 5.29, 21.068], [4.98, 9.508, 22.636], [10.229, 4.293, 24.6], [2.15, 1.254, 19.19], [3.224, 1.848, 24.648], [3.188, 2.848, 20.125], [3.546, 6.182, 15.861], [4.97, 4.257, 22.643], [4.974, 3.0, 24.224], [1.834, 7.045, 19.676], [6.725, 4.294, 24.593], [1.62, 4.564, 20.124], [5.836, 6.702, 19.252], [1.113, 8.712, 20.737], [3.325, 3.503, 15.01], [8.473, 6.784, 22.831], [10.226, 0.416, 23.115], [6.724, 1.854, 24.644], [1.474, 8.251, 24.22], [6.724, 0.418, 23.117], [3.227, 7.101, 24.651], [10.224, 9.545, 24.59], [8.476, 1.535, 22.829], [6.402, 7.304, 17.284], [0.745, 1.221, 17.472], [1.477, 3.0, 24.221], [1.474, 4.256, 22.64], [1.009, 5.901, 15.064], [0.798, 3.096, 15.895], [7.897, 1.776, 15.193], [4.912, 5.029, 18.915], [2.976, 2.267, 13.671], [8.69, 8.022, 13.34], [5.715, 0.132, 18.78], [6.663, 2.968, 20.684], [10.005, 0.862, 15.084], [9.906, 5.132, 17.448], [6.234, 2.397, 11.867], [3.947, 8.574, 11.572], [8.168, 2.772, 13.57], [7.759, 5.759, 18.852], [9.441, 9.7, 13.783], [4.294, 1.281, 10.36], [1.688, 7.658, 15.079], [0.272, 8.842, 14.867], [7.219, 9.337, 17.638], [7.848, -0.031, 14.25], [3.923, 5.996, 11.924], [4.67, 7.686, 16.078], [5.542, 9.526, 16.511], [7.132, 1.691, 19.318], [6.428, 7.653, 12.057], [10.208, 5.12, 20.83], [1.488, 7.624, 17.058], [7.223, 6.691, 13.539]]}, "run_times": ["melt and quench of 2 cells with the learned potential PET-MAD, 64 runs (172 atoms): 2,460 to 5,323 s each on 4 vCPUs (AMD EPYC, Intel Xeon).", "r²SCAN relaxation, 128 runs (172 atoms): 103 to 619 s each on 16 vCPUs (AMD EPYC, Intel Xeon).", "HSE06 single point, 4 runs (172 atoms): 422 to 573 s each on 16 vCPUs (AMD EPYC)."]}